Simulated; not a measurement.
{"formula": "C18H24FeN14O6", "space_group": "R-3", "property": "relaxed structure and formation energy", "method": {"name": "r²SCAN+rVV10", "program": "dft", "known_error": "On molecular and organic crystals with hydrogen in our tests, none with a Hubbard U, it put 14 formation energies 0.1 eV per atom below their measured enthalpies, and made volumes 5% too small, on average. Its competing phases and elements may have used any of our builds. Put on one zero, their energies agreed within 0.13 meV per atom in nine of ten, but about one magnetic run in fifty ended in another state."}, "notes": ["The hull is built from a list of measured and predicted phases of these elements, in the same method. Most of those were relaxed by a learned potential and then loosely by DFT, which in a few left the potential's cell as it was.", "In our tests the cohesive energies of 22 transition metals missed by 0.4 eV per atom on average, and a compound carries its elements' errors in proportion.", "The formation energy leaves out zero-point energy, which matters with so much hydrogen, and in our tests those of compounds rich in N–H bonds lay 0.06 to 0.19 eV per atom below their measured enthalpies.", "The cohesive energy is relative to free atoms, and not to free molecules.", "An organic compound can lie far above the hull and still keep, since its bonds change only over high barriers.", "The groups are judged by their atoms' distances, and leave out bonds to metals.", "A label such as C1 counts that element's sites, in the structure's order.", "The formation energy is relative to ferromagnetic bcc Fe, graphite, O₂ molecules, N₂ molecules and H₂ molecules.", "Our list of phases has no other structure of this formula, so none was compared."], "caution": "Some of these results are doubtful; see the notes after them.", "structure": {"cell": {"a": 12.077, "c": 13.932}, "sites": [["Fe", "3a", 0, 0, 0], ["C", "18f", 0.0047, 0.1623, 0.17], ["C", "18f", 0.0455, 0.4267, 0.8584], ["C", "18f", 0.06, 0.5041, 0.7135], ["O", "18f", 0.0484, 0.9291, 0.3937], ["N", "6c", 0, 0, 0.3936], ["N", "18f", 0.0228, 0.5756, 0.2205], ["N", "18f", 0.045, 0.1537, 0.079], ["H", "18f", -0.0005, 0.3728, 0.922], ["H", "18f", 0.0312, 0.5182, 0.6436], ["H", "18f", 0.0531, 0.9212, 0.7869], ["H", "18f", 0.0361, 0.8223, 0.5639]], "relaxed_in": "r²SCAN+rVV10", "before_relaxation": {"source": "a measured one from the Crystallography Open Database", "space_group": "R-3", "cell": {"a": 12.438, "c": 14.551}, "sites": [["Fe", "3a", 0, 0, 0], ["C", "18f", 0.0111, 0.1752, 0.1717], ["C", "18f", 0.037, 0.4243, 0.8589], ["C", "18f", 0.0524, 0.4952, 0.7192], ["O", "18f", 0.0456, 0.9302, 0.3938], ["N", "6c", 0, 0, 0.3935], ["N", "18f", 0.0288, 0.5805, 0.2179], ["N", "18f", 0.0468, 0.1656, 0.0835], ["H", "18f", 0.0003, 0.3797, 0.9108], ["H", "18f", 0.0293, 0.5107, 0.6596], ["H", "18f", 0.0368, 0.8967, 0.793], ["H", "18f", 0.0443, 0.8177, 0.5619]]}}, "values": {"formation_energy_eV_per_atom": -0.159, "energy_above_hull_meV_per_atom": 291, "cohesive_energy_eV_per_atom": 4.67, "band_gap_eV": 1.57, "gap_is_direct": false, "least_direct_gap_eV": 1.59, "density_g_per_cm3": 1.67, "volume_Å3_per_atom": 9.31, "magnetic_order": "none", "covalent_groups_of_non_metals_per_formula_unit": {"C3H4N2": 6, "NO3": 2}, "dimensions_of_bonding": 0, "is_polar": false, "nearest_neighbours_Å": {"N–H": 1.03, "C–H": 1.08, "O–N": 1.25, "C–N": 1.33, "Fe–N": 1.99}, "neighbours": {"Fe": "6 N at 1.99 Å [FeN₆ octahedron]", "C1 and C2": "1 H at 1.08 Å, 1 C at 1.37 Å and 1 N at 1.37 to 1.38 Å (C–C–N 106 to 109°)", "C3": "1 H at 1.08 Å and 2 N at 1.33 and 1.35 Å (N–C–N 111°)", "O": "1 N at 1.25 Å", "N1": "3 O at 1.25 Å", "N2": "1 H at 1.03 Å and 2 C at 1.35 and 1.37 Å (C–N–C 108°)", "N3": "2 C at 1.33 and 1.38 Å (106° apart) and 1 Fe at 1.99 Å", "H1, H2 and H3": "1 C at 1.08 Å", "H4": "1 N at 1.03 Å, facing 1 O at 1.85 Å (N–H···O 168°)"}, "lowest_mixture_of_other_formulas": [{"formula": "NH4CH2O2N", "space_group": "Ibam", "share_of_atoms": 0.407, "formation_energy_eV_per_atom": -0.731, "structure_is_from": "the Materials Project"}, {"formula": "C3H6N6", "space_group": "P2_1/c", "share_of_atoms": 0.357, "formation_energy_eV_per_atom": -0.23}, {"formula": "C", "share_of_atoms": 0.177}, {"formula": "Fe3O4", "space_group": "Fd-3m", "share_of_atoms": 0.037, "formation_energy_eV_per_atom": -1.677, "structure_is_from": "the Materials Project"}, {"formula": "NH3", "space_group": "P2_13", "share_of_atoms": 0.021, "formation_energy_eV_per_atom": -0.365, "structure_is_from": "the Materials Project"}], "energy_above_that_mixture_meV_per_atom": 291}, "measured": ["Measured at 120 K: a = 12.438 Å and c = 14.551 Å (Inorganic Chemistry, 2003; COD 4314149). The relaxed volume is 9.7% smaller. In the measured cell, the relaxed fractional coordinates put every atom but H within 0.16 Å of its measured place, and every H within 0.29 Å. A measured place of H is often rough, above all where it was found with X-rays, which hardly see H and put it too near the atom that it is bonded to. One Fe atom's 6 nearest N in the measured crystal lie at a mean of 2.20 Å, and in the relaxed one the same atoms lie at a mean of 1.99 Å. Either the calculation or the measurement may be at fault, since published coordinates are often much less sure than the cell."], "notes_on_the_results": {"notes": ["DFT reaches this structure both by itself and after a learned potential has taken the relaxation's first steps. No distortion of lower symmetry was looked for, except any that an order of spins or orbitals brings, so the crystal may be unstable against one.", "Its volume ends 10% smaller than in the measured structure from which it began. The calculation leaves out thermal and zero-point expansion.", "An atom of Fe has a shortest bond of 1.99 Å, against 2.20 in the starting structure. So it may have ended in a lower spin state than the real crystal's, and then the structure, moments and gap aren't the real one's.", "The strongest bonds, judged by their lengths, form separate FeC₁₈N₁₂H₂₄ and NO₃ groups, and the shortest contact between those is O–H at 1.85 Å. Between atoms other than H it is O–N at 2.86 Å.", "No moments survive from a start with parallel spins.", "The band gap is indirect, from the zone-boundary point k = (0, 1, 0.5) to a point near k = (0, 0.04, 0.34). The least direct gap lies at the zone-boundary point k = (0.5, 0, 0.5). Here k is in the reciprocal axes of the conventional cell.", "In our tests on crystals of molecules, so narrow a gap in r²SCAN+rVV10 was typically 40 to 50% narrower than HSE06's."]}, "run_times": {"relaxation_and_ground_state": ["The learned potential PET-OMat, first guess at the structure, which DFT may not use (63 atoms): 23 s on 4 vCPUs (AMD EPYC).", "r²SCAN+rVV10 single point, 10 runs (spin-polarised): from 23 s (63 atoms, 3×3×3 k-mesh, light settings) to 2.4 min (63 atoms, 128 k-points, light settings) on 16 vCPUs, summing to 9.8 min.", "r²SCAN+rVV10 relaxation, 9 runs: from 9 s (63 atoms, 3×3×3 k-mesh, 2 steps) to 11 min (126 atoms, 18 k-points, spin-polarised, 15 steps) on 16 vCPUs, summing to 25 min.", "r²SCAN+rVV10 relaxation, 3 runs (63 atoms, spin-polarised): from 4.2 min (32 k-points, 10 steps) to 7.8 min (81 k-points, 13 steps) on 16 vCPUs, summing to 17 min.", "r²SCAN+rVV10 single point, 7 runs: from 11 s (63 atoms, 54 k-points, light settings) to 2.2 min (126 atoms, 32 k-points, spin-polarised, light settings) on 16 vCPUs (AMD EPYC), summing to 8.6 min.", "r²SCAN+rVV10 single point with band energies, 2 runs (63 atoms, 3×3×3 k-mesh): 10 s (bands at 36 k-points) and 22 s (bands at 69 k-points) on 16 vCPUs (AMD EPYC).", "Together these used 16 vCPU-hours."]}}